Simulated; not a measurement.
{"formula": "Cu2MgSnSe4", "space_group": "I-4", "property": "point defect", "of": {"defect": "Zn on Cu's site", "site": ["Cu", "2a", 0, 0, 0]}, "method": {"name": "HSE06 supercell at one k-point, with the atoms held where r²SCAN left them after a search in PBEsol, and corrected for its size", "program": "VASP 6.6.1, with our DFT code for the band gap and the permittivities, and pydefect 0.10.1 for the correction", "known_error": "Twenty donors' levels were 0.13 eV from measured ones on average, but the eight deeper than 0.1 eV were 0.3 off and the worst 1.2."}, "notes": ["Charges from +1 to −1 were calculated, in a supercell of 48 atoms whose images lie 10.8 Å apart. There, at one mean-value k-point, away from Γ, VASP relaxed eight defect structures with PBEsol, and then, with r²SCAN, the best at each charge that the defect held. A relaxation stops, often at its first step in the second functional, once it is predicted to gain under 4 meV more in the first or 8 meV in the second, and that gain is counted. One that runs out of steps may have up to 50 meV left. The size correction (after Kumagai and Oba) uses a static permittivity of 12.0 to 12.1 by axis, from our DFT code's perturbation theory with r²SCAN. That functional gives this crystal a direct gap of only 0.27 eV, so the permittivity is a rough one, from a coarse k-mesh that avoids the points of high symmetry. Of two sites it is on the one that is lowest at a charge of +1, by 0.02 eV in PBEsol. Its other charges were started only there, and on another site its levels may differ.", "Only the nearest neighbours are listed, so longer bonds may be left out.", "A shallow level's depth isn't the hybrid's own, since the model takes its mass and permittivity from the study in r²SCAN.", "The remaining notes are on the crystal's structure and ground state.", "r²SCAN puts Cu's and Ag's filled d levels too high, so such a compound's gap is typically 0.6 to 1.1 eV too narrow, and can close."], "caution": "Some of these results are doubtful; see the notes after them.", "values": {"host_band_gap_eV": 0.97, "stable_charges": [1, 0], "transition_levels": [{"charges": "+1/0", "above_valence_band_eV": 0.96, "below_conduction_band_eV": 0.01, "kind": "shallow donor"}]}, "structure": {"cell": {"a": 5.754, "c": 11.597}, "sites": [["Cu", "2a", 0, 0, 0], ["Cu", "2c", 0, 0.5, 0.25], ["Mg", "2b", 0, 0, 0.5], ["Sn", "2d", 0, 0.5, 0.75], ["Se", "8g", 0.2267, 0.25, 0.1239]], "relaxed_in": "r²SCAN", "starting_structure": "a calculated one from the Open Quantum Materials Database"}, "ground_state": {"method": "r²SCAN", "program": "our DFT code", "energy_above_hull_meV_per_atom": 21, "magnetic_order": "none"}, "notes_on_the_results": {"notes": ["VASP then ran HSE06 on two of the defect's structures and on the perfect cell, with the atoms held. Those are the states that were stable in r²SCAN or might become so, and the hybrid hasn't tested any other charge. The valence-band top is the perfect cell's highest level, moved by r²SCAN's step from its k-point to the true top, and the gap of 1.0 eV is HSE06's by our DFT code. These values leave out spin–orbit coupling, which narrows the ground state's gap by 0.03 eV.", "As the Fermi level rises through the gap, the defect's charge goes from +1 to 0. (+1/0) is shallow: no deeper state of its electron was found, and a hydrogen-like model with a calculated band mass of 0.11 free-electron masses binds it by roughly 0.01 eV. No negative state was found to be stable in the gap.", "Counting from the valence-band top, the study from r²SCAN's energies, in the same gap, has (+1/0) shallow, about 0.01 eV from the conduction-band bottom by a hydrogen-like model.", "At a charge of +1, it has 4 Se at 2.48 Å, where Cu had 4 Se at 2.42 Å.", "At a charge of −1 the extra electrons spread widely from each of the search's usual starting structures that settled in PBEsol, whose conduction band lies too low. So two distorted starting structures were relaxed again at a k-point where that band lies 0.27 eV higher. None gave a settled structure with those electrons localised in the gap. A DX centre isn't ruled out."]}, "run_times": {"this_property": ["Our DFT code, r²SCAN single point (8 atoms, 4×4×4 k-mesh): 11 s on 4 vCPUs (AMD EPYC).", "Our DFT code, HSE06 single point with band energies, 2 runs (8 atoms, 75 k-points): 57 s (bands at 1 k-point) and 78 s (bands at 3 k-points) on 16 vCPUs (AMD EPYC).", "Our DFT code, HSE06 single point (8 atoms, 75 k-points): 39 s on 16 vCPUs (AMD EPYC).", "Our DFT code, r²SCAN single point with band energies (8 atoms, 5×5×5 k-mesh, bands at 4 k-points): 13 s on 4 vCPUs (AMD EPYC).", "Our DFT code, r²SCAN DFPT permittivity and Born charges with their ground state (8 atoms, 4×4×4 k-mesh): 3.1 min on 16 vCPUs (AMD EPYC).", "Our DFT code, r²SCAN DFPT Γ-point phonons with their ground state (8 atoms, 4×4×4 k-mesh): 12 min on 16 vCPUs (AMD EPYC).", "pydefect, finite-size charge corrections, 8 runs: 2 to 3 s each on 4 vCPUs (AMD EPYC), summing to 19 s.", "Its runs, timed or not, include those on the perfect crystal, and the semilocal search for the defect's structures."]}}